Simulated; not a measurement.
{"property": "binding energies and charge levels of a defect pair", "host": "wurtzite AlN", "formula": "AlN", "space_group": "P6_3mc", "defect": "Mg on a site of Al next to Mg on a site of Al", "symbol": "Mg_Al–Mg_Al", "method": "The defects' values and the gaps are calculated by DFT, and not measured. The main ones are the hybrid HSE06's, with PBE0's and r²SCAN's beside them where those were obtained. The program is the DFT code, a plane-wave PAW code, at 420 eV, with one mean-value k-point in each supercell. In every functional the cell is held at r²SCAN's lattice, and the host's sites and the distances between them are r²SCAN's. At each charge r²SCAN relaxed many starts in the small cell (sites, bonds made or broken, spins and random moves), and the best of those in the main cell. HSE06 then relaxed the best few at the charges that might be stable, with further starts where a carrier might settle on one atom. PBE0, whose gap is wider, relaxed HSE06's lowest states again. Charged cells have Kumagai and Oba's correction (Phys. Rev. B 89, 195205), by our own code, with the static permittivity. Band edges are the perfect crystal's in the same functional, a hybrid's from a coarse mesh plus r²SCAN's change to a fine one, and they aren't shifted to the measured gap. As a check of the size, r²SCAN's lowest structures were relaxed again in the large cell. There is no spin–orbit coupling, dispersion term or vibrational energy. Each run's spin is collinear and fixed. Open shells with no net spin were tried only on dangling bonds in a covalent crystal, or where some moments had turned over by themselves. Holes on separate anions were mostly tried only with parallel spins, so their net spin is undecided.", "known_error": "Against 60 measured levels of pairs, most of them in Si and none a deep one in an oxide, this method's HSE06 missed by 0.09 eV on average and by at most 0.42, so close levels or spins may be in the wrong order, and 14 of the 60 came out metastable or at or beyond a band's edge. Against 18 measured binding energies HSE06 missed by 0.21 eV on average and by at most 0.74, nearly always binding too strongly. Other functionals' values weren't checked against measurements. Levels in wide-gap oxides and nitrides are probably less sure, since they move with the share of exact exchange. The large cell moved about 95% of r²SCAN's levels and bindings by 0.09 eV or less, though it tends to move a layered host's further. Searching 61 defects again, with three times the random moves, found a lower state in HSE06 for 5 of them, by 0.2 to 0.5 eV, and at 7 of 183 stable charges.", "definitions": "The two parts are nearest neighbours of their kinds of site, and an interstitial lies beside its partner or on an atom beside it. A binding energy is the separate parts' energy less the pair's, so it's positive where they attract. At a fixed charge the parts share it in the cheapest way that their counted states allow, which may leave a hole (h⁺) or an electron (e⁻) to the crystal. At a given Fermi level each has its own stable charge, and electrons come and go at that level. A neutral defect is the lowest of its neutral state and its charged ones with their carriers given to the crystal, at the band's edge or self-trapped. Each charge has the lowest sites, shape and spin that were found for it, so a level may join states on unlike sites. Levels are thermodynamic. Stable charges, structures and unlabelled values are HSE06's. A level at or just beyond an edge is of a localised state, and may lie inside the real gap, above all where HSE06's is too narrow. Another functional's values are for the same charges, from its own valence band, and may lie outside its own gap. They're left out where no such state was obtained in it, or its lowest isn't counted. A state isn't counted if a carrier has over 30% of its weight spread on the far half of the atoms, so shallow, hydrogen-like levels are missing, and such a donor or acceptor shows as charged across the gap. Nor is one in which the host breaks down at an extreme charge, by joining its anions with more holes than the parts bring or by further atoms leaving their sites, though most that have a milder charge's shape do count, as do most pairs with v_O at +2. Such states weren't searched in full. A state's energy is its cell's less the perfect cell's, with its electrons exchanged at the valence band's top and no reservoir for its atoms. Its nearest atoms are in Å from its middle. An atom's moment is the spin in its share of the cell, which can be a neighbour's dangling bond's. A small v is a vacancy.", "notes_with_values_in_HSE06_unless_they_name_another_method": [], "band_gap_eV": {"HSE06": 5.6, "PBE0": 6.32, "r2SCAN": 4.88}, "binding_energies": {"at_fixed_charge": [{"reaction": "Mg_Al(0) + Mg_Al(0) + h⁺ → Mg_Al–Mg_Al(+1)", "binding_eV": {"HSE06": 0.17}}, {"reaction": "Mg_Al(0) + Mg_Al(0) → Mg_Al–Mg_Al(0)", "binding_eV": {"HSE06": 0.13, "PBE0": 0.13, "r2SCAN": 0.14, "r2SCAN_in_the_large_cell": 0.12}}, {"reaction": "Mg_Al(-1) + Mg_Al(0) → Mg_Al–Mg_Al(-1)", "binding_eV": {"HSE06": 0.29, "PBE0": 0.29, "r2SCAN": 0.23, "r2SCAN_in_the_large_cell": 0.24}}, {"reaction": "Mg_Al(-1) + Mg_Al(-1) → Mg_Al–Mg_Al(-2)", "binding_eV": {"HSE06": -0.62, "PBE0": -0.62, "r2SCAN": -0.62, "r2SCAN_in_the_large_cell": -0.59}}], "by_fermi_level_in_HSE06": [{"fermi_level": "the valence band's top", "reaction": "Mg_Al(0) + Mg_Al(0) → Mg_Al–Mg_Al(+1) + e⁻", "binding_eV": {"HSE06": 0.17}}, {"fermi_level": "mid-gap", "reaction": "Mg_Al(-1) + Mg_Al(-1) → Mg_Al–Mg_Al(-2)", "binding_eV": {"HSE06": -0.62}}, {"fermi_level": "the conduction band's bottom", "reaction": "Mg_Al(-1) + Mg_Al(-1) → Mg_Al–Mg_Al(-2)", "binding_eV": {"HSE06": -0.62}}], "between_neutral_defects_in_HSE06": {"binding_eV": {"HSE06": 0.13}, "with_their_carriers_in_the_crystal": []}, "further_apart_in_r2SCAN": {"charge": -2, "about": "Some pairings beyond nearest neighbours, on the nearest pair's kinds of site, each relaxed once at its spin, with no search. A negative energy means that it's bound more strongly.", "pairings": [{"sites_apart_Å": 4.37, "energy_above_the_nearest_pair_eV": {"r2SCAN": -0.27}}, {"sites_apart_Å": 4.37, "energy_above_the_nearest_pair_eV": {"r2SCAN": -0.26}}, {"sites_apart_Å": 4.37, "energy_above_the_nearest_pair_eV": {"r2SCAN": -0.25}}]}}, "stable_charges_in_HSE06": [1, 0, -1, -2], "charge_transition_levels": [{"transition": "(+1/0)", "above_valence_band_eV": {"HSE06": 0.05, "PBE0": 0.4, "r2SCAN": -0.22, "r2SCAN_in_the_large_cell": -0.18}, "below_conduction_band_in_HSE06_eV": 5.55}, {"transition": "(0/-1)", "above_valence_band_eV": {"HSE06": 0.52, "PBE0": 0.88, "r2SCAN": 0.2, "r2SCAN_in_the_large_cell": 0.18}, "below_conduction_band_in_HSE06_eV": 5.08}, {"transition": "(-1/-2)", "above_valence_band_eV": {"HSE06": 1.59, "PBE0": 1.96, "r2SCAN": 1.14, "r2SCAN_in_the_large_cell": 1.13}, "below_conduction_band_in_HSE06_eV": 4.01}], "parts_alone": {"Mg_Al": {"stable_charges_in_HSE06": [0, -1], "charge_transition_levels": [{"transition": "(0/-1)", "above_valence_band_eV": {"HSE06": 0.68, "PBE0": 1.04, "r2SCAN": 0.29, "r2SCAN_in_the_large_cell": 0.3}, "below_conduction_band_in_HSE06_eV": 4.92}]}}, "states": [{"method": "HSE06", "charge": 2, "stable_for_fermi_levels_eV": null, "net_spin_μB": 4, "structure": "One Mg lies on a 4-fold site of Al, with 4 N at 1.97 to 2.11 Å. One Mg lies on a 4-fold site of Al, with 4 N at 2.01 to 2.10 Å. Those two atoms are 3.02 Å apart. Its largest moments, in μB, are 0.66 on N, 0.64 on N, 0.60 on N, 0.60 on N, 0.36 on N and 0.19 on N.", "energy_eV": {"HSE06": -2764.296}, "of_which_Kumagai_Oba_correction_eV": 0.779}, {"method": "HSE06", "charge": 1, "stable_for_fermi_levels_eV": [0.0, 0.05], "net_spin_μB": 3, "structure": "One Mg lies on a 4-fold site of Al, with 4 N at 1.97 to 2.13 Å. One Mg lies on a 4-fold site of Al, with 4 N at 1.97 to 2.13 Å. Those two atoms are 3.07 Å apart. Its largest moments, in μB, are 0.68 on N, 0.66 on N, 0.63 on N, 0.18 on N and 0.16 on N.", "energy_eV": {"HSE06": -2764.672}, "of_which_Kumagai_Oba_correction_eV": 0.202, "nearest_atoms": ["Mg -0.03 0.89 1.25", "Mg 0.03 -0.89 -1.25", "N -0.01 1.01 -1.76", "N -1.66 1.84 0.69", "N 1.67 -1.91 -1.77", "N 0.04 0.84 3.29", "N 0.03 -1.12 0.83", "N -1.72 -1.95 -1.81", "N 1.77 1.87 0.67"]}, {"method": "HSE06", "charge": 0, "stable_for_fermi_levels_eV": [0.05, 0.52], "net_spin_μB": 2, "structure": "One Mg lies on a 4-fold site of Al, with 4 N at 1.97 to 2.29 Å. One Mg lies on a 4-fold site of Al, with 4 N at 1.99 to 2.19 Å. Those two atoms are 3.03 Å apart. Its largest moments, in μB, are 0.71 on N and 0.67 on N.", "energy_eV": {"HSE06": -2764.626}, "of_which_Kumagai_Oba_correction_eV": 0, "nearest_atoms": ["Mg -0.79 -0.46 1.21", "Mg 0.79 0.46 -1.21", "N -2.44 0.54 0.80", "N -0.76 -2.39 0.80", "N 2.46 -0.51 -1.68", "N -0.89 -0.51 -1.64", "N 0.80 2.40 -1.68", "N 0.94 0.55 0.98", "N -0.76 -0.44 3.49"], "next_state_found": {"method": "HSE06", "higher_by_eV": {"HSE06": 0.03}, "net_spin_μB": 2, "structure": "One Mg lies on a 4-fold site of Al, with 4 N at 1.99 to 2.07 Å. One Mg lies on a 4-fold site of Al, with 4 N at 1.98 to 2.13 Å. Those two atoms are 3.17 Å apart. Its largest moments, in μB, are 0.71 on N and 0.66 on N."}}, {"method": "HSE06", "charge": -1, "stable_for_fermi_levels_eV": [0.52, 1.59], "net_spin_μB": 1, "structure": "One Mg lies on a 4-fold site of Al, with 4 N at 1.99 to 2.06 Å. One Mg lies on a 4-fold site of Al, with 4 N at 1.99 to 2.14 Å. Those two atoms are 3.11 Å apart. Its largest moments, in μB, are 0.71 on N.", "energy_eV": {"HSE06": -2764.111}, "of_which_Kumagai_Oba_correction_eV": 0.184, "nearest_atoms": ["Mg -0.79 -0.46 1.26", "Mg 0.79 0.46 -1.26", "N -0.87 -0.50 -1.77", "N -2.41 0.55 0.68", "N -0.73 -2.37 0.68", "N 2.48 -0.49 -1.78", "N 0.82 2.40 -1.78", "N -0.71 -0.41 3.31", "N 0.96 0.56 0.87"]}, {"method": "HSE06", "charge": -2, "stable_for_fermi_levels_eV": [1.59, 5.6], "net_spin_μB": 0, "structure": "One Mg lies on a 4-fold site of Al, with 4 N at 1.98 to 2.06 Å. One Mg lies on a 4-fold site of Al, with 4 N at 2.01 to 2.04 Å. Those two atoms are 3.06 Å apart.", "energy_eV": {"HSE06": -2762.525}, "of_which_Kumagai_Oba_correction_eV": 0.787, "nearest_atoms": ["Mg -0.78 -0.45 1.23", "Mg 0.78 0.45 -1.23", "N 0.89 0.51 0.77", "N -2.45 0.52 0.62", "N -0.78 -2.39 0.61", "N 2.44 -0.52 -1.88", "N 0.77 2.38 -1.88", "N -0.90 -0.52 -1.86", "N -0.79 -0.46 3.30"], "next_state_found": {"method": "HSE06", "higher_by_eV": {"HSE06": 0.05}, "net_spin_μB": 0, "structure": "One Mg lies on a 4-fold site of Al, with 4 N at 1.97 to 2.06 Å. One Mg lies on a 4-fold site of Al, with 4 N at 1.97 to 2.06 Å. Those two atoms are 3.10 Å apart."}}], "search": {"charges_tried": [-4, -3, -2, -1, 0, 1, 2, 3, 4], "r2SCAN_relaxations_in_the_small_cell": 493, "r2SCAN_relaxations_in_the_main_cell": 45, "HSE06_relaxations": 22}, "host_crystal": {"lattice": "relaxed in r²SCAN", "primitive_cell_Å": ["3.1066 0.0000 0.0000", "-1.5533 2.6904 0.0000", "0.0000 0.0000 4.9785"], "atoms_Å": ["Al 0.0000 1.7936 0.0010", "Al 1.5533 0.8968 2.4902", "N 0.0000 1.7936 1.9008", "N 1.5533 0.8968 4.3900"], "static_permittivity_in_r2SCAN_xx_yy_zz": [7.7, 7.7, 9.1], "supercells": {"small": {"atoms": 72, "nearest_image_Å": 9.6}, "main": {"atoms": 160, "nearest_image_Å": 12.4, "matrix": [[-4, 0, 0], [1, -2, 2], [2, 5, 0]], "k_point": [0.188, 0.145, 0.25]}, "large": {"atoms": 320, "nearest_image_Å": 15.9}}}, "run_times": ["search of many r²SCAN relaxations, four at a time, in the small cell, 11 runs (72 atoms): 336 to 914 s each on 16 vCPUs (AMD EPYC).", "r²SCAN relaxation, in the main cell, 49 runs: 26 to 213 s each on 8 vCPUs (AMD EPYC, Intel Xeon).", "HSE06 band edges, in the primitive cell (4 atoms): 8 s on 32 vCPUs (AMD EPYC).", "r²SCAN band edges, in the primitive cell, 2 runs (4 atoms): 6 to 10 s each on 32 vCPUs (AMD EPYC).", "HSE06 relaxation, in the main cell, 22 runs: 5 to 14 s each on one H100.", "HSE06 relaxation, in the main cell: 418 s on 16 vCPUs (AMD EPYC).", "r²SCAN relaxation, in the large cell: 29 s on 32 vCPUs (AMD EPYC).", "r²SCAN relaxation, in the large cell, 4 runs: 5 to 8 s each on one H100.", "PBE0 relaxation, in the main cell, 5 runs: 4 to 9 s each on one H100.", "PBE0 band edges, in the primitive cell (4 atoms): 9 s on 32 vCPUs (AMD EPYC)."]}